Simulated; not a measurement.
{"formula": "Eu(OH)Cl", "space_group": "P6_3mc", "property": "refractive index and optical absorption", "method": {"name": "r²SCAN by independent particles, moved to HSE06's gap, without excitons, local fields, phonons or spin–orbit coupling", "program": "dft", "known_error": "We have no test on magnets, and in our tests on 54 other crystals with direct gaps over 1.2 eV, it missed the refractive index measured below the gap by 3% on average."}, "notes": ["The onsets share the error of HSE06's gap. In our tests on three rock-salt chalcogenides of divalent europium, HSE06's gap was 1 to 1.5 eV narrower than the measured one, and we have no test on its other compounds.", "The remaining notes are on the crystal's structure and ground state.", "r²SCAN can make the volume of a compound of divalent Eu 5% too small.", "r²SCAN puts europium's filled 4f states too high, so the real gap may be much wider than r²SCAN's.", "r²SCAN can choose the wrong magnetic order, or give one to a crystal that really has none."], "caution": "Some of these results are doubtful; see the notes after them.", "structure": {"cell": {"a": 4.104, "c": 9.864}, "sites": [["Eu", "2b", "1/3", "2/3", 0], ["O", "2a", 0, 0, 0.0665], ["H", "2a", 0, 0, 0.1645], ["Cl", "2b", "1/3", "2/3", 0.3098]], "relaxed_in": "r²SCAN", "starting_structure": "a calculated one, made by putting other elements into a structure from the Materials Project or the Crystallography Open Database and relaxing it with the learned potential PET-OMat"}, "values": {"refractive_index_at_long_wavelengths": 1.8, "electronic_permittivity": 3.23, "refractive_index_at_589_nm": 1.87, "refractive_index_at_589_nm_by_polarisation": {"across c": 1.89, "along c": 1.83}, "birefringence_at_long_wavelengths": 0.035, "birefringence_at_589_nm": 0.054, "abbe_number": null, "onset_of_direct_absorption_at_1_per_μm_eV": 3.19, "onset_above_band_gap_eV": 0.68, "onset_of_direct_absorption_at_10_per_μm_eV": 3.37, "direct_absorption_at_589_nm_per_μm": 0, "efficiency_of_an_ideal_solar_cell_0.5_μm_thick_by_direct_absorption_percent": 4.3}, "ground_state": {"method": "r²SCAN", "program": "dft", "energy_above_hull_meV_per_atom": 0, "magnetic_order": "ferromagnetic"}, "notes_on_the_results": {"notes": ["Every transition is moved up by 1.89 eV, which makes the least direct gap 2.61 eV, as in HSE06. The band gap in HSE06 is 2.51 eV, and without phonons nothing is absorbed between the two.", "The transition across r²SCAN's least direct gap, at Γ, is weak: its Kane energy 2|p|²/m is 0.02 eV, as a mean over polarisations (0.02 across c and 0.00 along c). That is summed over the 5 transitions within about 0.03 eV of the lowest. No transition at that point up to 3.0 eV higher has a mean Kane energy of 1 eV.", "Direct absorption that is under 1 per μm, but can still matter in a thick piece, begins at the least direct gap of 2.61 eV.", "The polarisations' onsets lie close together: their spread, from where one reaches 1 per μm to where all do, is 0.01 eV.", "Up to 10 eV, the mean ε₂, smoothed by 0.1 eV, has peaks of 3.2 at 3.6 eV, 1.5 at 5.0 eV and 0.63 at 7.2 eV.", "The mean index rises by 0.0761 from 656 to 486 nm, for an Abbe number of 11.4, which doesn't count, since the crystal absorbs at or near those wavelengths.", "Sunlight (AM1.5G) offers 6.1 mA/cm² above the band gap of 2.51 eV, of which a film 500 nm thick on a mirror, with no reflection at its front, absorbs 2.1 by direct transitions. With only the radiative loss of a perfect absorber with that gap, a film's efficiency would be 4.3%. That is as uncertain as the absorption near the edge.", "The shift exceeds the gap that it corrects, so the strength of the absorption near the edge is uncertain. Where that absorption is strong, the index is uncertain too, even at long wavelengths. In a magnet one shift for all transitions is crude, and those within an ion's own shell, which colour many such crystals, are missing. r²SCAN misplaces the f levels of Eu, so the transitions from or to them are unreliable.", "The remaining notes are on the crystal's structure and ground state.", "Learned potentials relaxed some other structures of this formula and put them higher, and DFT didn't calculate them, so one may still be lower.", "Going by its formulas, the lowest mixture of competing phases holds more trivalent Eu than the crystal does. r²SCAN binds that ion too weakly, and so puts the crystal too low against that mixture."]}, "run_times": {"this_property": ["HSE06 single point with band energies (8 atoms, 75 k-points, bands at 6 k-points, spin-polarised): 28 s on 16 vCPUs (Intel Xeon).", "r²SCAN single point with independent-particle optics (8 atoms, 324 k-points, 92 bands, k·p interpolation between the k-points, spin-polarised): 2.0 min on 4 vCPUs (Intel Xeon).", "r²SCAN single point with independent-particle optics (8 atoms, 324 k-points, 1 k-point for the optics, 36 empty bands, spin-polarised): 1.9 min on 4 vCPUs (Intel Xeon).", "Together these used 23 vCPU-minutes."]}}